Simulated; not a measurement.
{"formula": "Ca2PtGa3", "space_group": "Cm", "property": "relaxed structure and formation energy", "method": {"name": "r²SCAN", "program": "dft", "known_error": "On alloys and other crystals with few anions or none in our tests, it missed measured formation enthalpies by 0.05 eV per atom and volumes by 1.5% on average. Its competing phases and elements may have used one too. Put on one zero, their energies agreed within 0.13 meV per atom in nine of ten, but about one magnetic run in fifty ended in another state."}, "notes": ["A learned potential took the relaxation's first steps, and DFT finished it. No distortion of lower symmetry was looked for, except any that an order of spins or orbitals brings, so the crystal may be unstable against one.", "The values with spin–orbit coupling rest on a further run, with no atom moved. All the others leave it out.", "The hull is built from a list of measured and predicted phases of these elements, in the same method. Most of those were relaxed by a learned potential and then loosely by DFT, which in a few left the potential's cell as it was.", "In our tests the cohesive energies of 22 transition metals missed by 0.4 eV per atom on average, and a compound carries its elements' errors in proportion.", "The states at the Fermi level are averaged over about 0.1 eV.", "A label such as Ca1 counts that element's sites, in the structure's order.", "The formation energy is relative to fcc Ca, fcc Pt and α-Ga.", "Our list of phases has no other structure of this formula, so none was compared."], "values": {"formation_energy_eV_per_atom": -0.793, "energy_above_hull_meV_per_atom": 2, "cohesive_energy_eV_per_atom": 3.85, "band_gap_eV": 0.0, "states_at_fermi_level_per_eV_per_atom": 0.31, "unenhanced_sommerfeld_coefficient_mJ_per_K2_per_mol_of_atoms": 0.74, "density_g_per_cm3": 6.52, "volume_Å3_per_atom": 20.56, "magnetic_order": "none", "formation_energy_with_spin_orbit_eV_per_atom": -0.783, "band_gap_with_spin_orbit_eV": 0.0, "states_at_fermi_level_with_spin_orbit_per_eV_per_atom": 0.31, "dimensions_of_bonding": 3, "is_polar": true, "nearest_neighbours_Å": {"Pt–Ga": 2.55, "Ga–Ga": 2.61, "Ca–Ga": 3.04, "Ca–Pt": 3.07}, "neighbours": {"Ca1": "9 Ga at 3.04 to 3.32 Å, 3 Pt (2 at 3.21 and 1 at 3.41 Å) and 4 Ca (1 at 3.69, 1 at 3.71 and 2 at 3.78 Å)", "Ca2": "3 Pt (1 at 3.07 and 2 at 3.09 Å), 9 Ga at 3.08 to 3.47 Å and 4 Ca (1 at 3.69, 1 at 3.71 and 2 at 3.78 Å)", "Pt": "4 Ga (2 at 2.55, 1 at 2.58 and 1 at 2.70 Å) and 6 Ca at 3.07 to 3.41 Å", "Ga1": "3 Ga (2 at 2.61 and 1 at 2.83 Å), 1 Pt at 2.70 Å and 6 Ca at 3.08 to 3.32 Å", "Ga2": "1 Pt at 2.58 Å, 3 Ga (2 at 2.61 and 1 at 2.76 Å) and 6 Ca at 3.04 to 3.47 Å", "Ga3": "2 Pt at 2.55 Å, 2 Ga at 2.76 and 2.83 Å and 6 Ca at 3.12 to 3.27 Å"}, "lowest_mixture_of_other_formulas": [{"formula": "CaGa2", "space_group": "P6_3/mmc", "share_of_atoms": 0.5, "formation_energy_eV_per_atom": -0.601, "structure_is_from": "the Materials Project"}, {"formula": "CaPtGa", "space_group": "Pnma", "share_of_atoms": 0.5, "formation_energy_eV_per_atom": -0.989, "structure_is_from": "the Materials Project"}], "energy_above_that_mixture_meV_per_atom": 2}, "structure": {"cell": {"a": 10.502, "b": 4.376, "c": 7.217, "beta": 131.93}, "sites": [["Ca", "2a", 0, 0, 0], ["Ca", "2a", 0.105, 0, 0.6039], ["Pt", "2a", 0.391, 0, 0.5897], ["Ga", "2a", 0.3839, 0, 0.2088], ["Ga", "2a", 0.7039, 0, 0.0068], ["Ga", "2a", 0.7248, 0, 0.4087]], "relaxed_in": "r²SCAN", "before_relaxation": {"source": "a calculated one from the Alexandria database", "space_group": "Cm", "cell": {"a": 10.589, "b": 4.412, "c": 7.252, "beta": 131.7}, "sites": [["Ca", "2a", 0, 0, 0], ["Ca", "2a", 0.1055, 0, 0.6049], ["Pt", "2a", 0.391, 0, 0.5915], ["Ga", "2a", 0.3849, 0, 0.2098], ["Ga", "2a", 0.7036, 0, 0.0054], ["Ga", "2a", 0.7248, 0, 0.4092]]}}, "notes_on_the_results": {"notes": ["The relaxed crystal is itself among the listed phases, one from Alexandria.", "No moments survive from a start with parallel spins."]}, "run_times": {"relaxation_and_ground_state": ["The learned potential PET-MAD, first guess at the structure, which DFT may not use (6 atoms): 15 s on 4 vCPUs (AMD EPYC).", "r²SCAN single point, 4 runs (6 atoms): from 23 s (75 k-points, spin-polarised) to 41 s (768 k-points) on 4 vCPUs (AMD EPYC), summing to 2.0 min.", "r²SCAN relaxation (6 atoms, 320 k-points, 6 steps): 18 s on 16 vCPUs (AMD EPYC).", "r²SCAN single point with band energies (6 atoms, 360 k-points, bands at 468 k-points): 24 s on 16 vCPUs (AMD EPYC).", "r²SCAN single point with density of states (6 atoms, 196 k-points, 1,568-point k-mesh for the density of states): 12 s on 16 vCPUs (AMD EPYC).", "r²SCAN+SOC single point with density of states (6 atoms, 196 k-points, 1,568-point k-mesh for the density of states): 66 s on 16 vCPUs (AMD EPYC).", "Together these used 41 vCPU-minutes."]}}